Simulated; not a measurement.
{"formula": "Ba2B6O9(OH)4", "space_group": "P2_1", "property": "relaxed structure and ground state", "method": {"name": "vdW-DF2", "program": "VASP 6.6.1", "in_general": "The crystal is relaxed with density functional theory in VASP, a plane-wave PAW code, using vdW-DF2, a nonlocal van der Waals functional, with spin. DFT starts from a learned potential's guess (PET-MAD or PET-OMat) where that lies near the starting structure, and from the starting structure too where the guess goes far. A few collinear magnetic orders are tried wherever a moment survives, and the relaxation keeps the starting symmetry unless such an order lowers it. All this is at 0 K, for perfectly ordered crystals, without zero-point energy, spin–orbit coupling or a Hubbard U. VASP gives the energies, forces and stresses, and our own optimiser moves the atoms and the cell, with the stress corrected for the finite cutoff."}, "values": {"volume_Å3_per_atom": 10.53, "density_g_per_cm3": 3.48, "formation_energy_eV_per_atom": -2.417, "band_gap_eV": 5.03, "least_direct_gap_eV": 5.03, "magnetic_order": "none"}, "structure": {"cell": {"a": 6.984, "b": 8.87, "c": 8.651, "beta": 100.65}, "sites": [["Ba", "2a", 0.1945, 0, 0.282], ["Ba", "2a", 0.2462, 0.1423, 0.7636], ["H", "2a", 0.1779, 0.8027, 0.6039], ["H", "2a", 0.3213, 0.5488, 0.7371], ["H", "2a", 0.3817, 0.8449, 0.0047], ["H", "2a", 0.4447, 0.2718, 0.2117], ["B", "2a", 0.074, 0.3591, 0.0603], ["B", "2a", 0.0986, 0.3666, 0.3682], ["B", "2a", 0.1389, 0.6388, 0.0509], ["B", "2a", 0.3559, 0.5717, 0.4111], ["B", "2a", 0.3652, 0.467, 0.9632], ["B", "2a", 0.4569, 0.2954, 0.4528], ["O", "2a", 0.0096, 0.5202, 0.0375], ["O", "2a", 0.0431, 0.2989, 0.2095], ["O", "2a", 0.0626, 0.7786, 0.0751], ["O", "2a", 0.0796, 0.8758, 0.5575], ["O", "2a", 0.1647, 0.5303, 0.366], ["O", "2a", 0.2516, 0.2726, 0.466], ["O", "2a", 0.267, 0.4673, 0.7918], ["O", "2a", 0.2791, 0.3422, 0.0379], ["O", "2a", 0.3309, 0.6181, 0.0379], ["O", "2a", 0.4101, 0.724, 0.4094], ["O", "2a", 0.4201, 0.951, 0.017], ["O", "2a", 0.4891, 0.7232, 0.69], ["O", "2a", 0.4982, 0.9639, 0.5477]], "relaxed_in": "vdW-DF2", "starting_structure": "a measured one from the Crystallography Open Database", "before_relaxation": {"space_group": "P2_1", "cell": {"a": 6.828, "b": 8.706, "c": 8.441, "beta": 100.61}, "sites": [["Ba", "2a", 0.1963, 0, 0.2814], ["Ba", "2a", 0.2455, 0.1389, 0.7632], ["H", "2a", 0.159, 0.8218, 0.624], ["H", "2a", 0.297, 0.5288, 0.727], ["H", "2a", 0.3889, 0.854, 0.0228], ["H", "2a", 0.462, 0.2608, 0.221], ["B", "2a", 0.0717, 0.3537, 0.0576], ["B", "2a", 0.0959, 0.362, 0.3684], ["B", "2a", 0.1409, 0.6327, 0.0528], ["B", "2a", 0.3545, 0.5709, 0.4089], ["B", "2a", 0.3665, 0.4606, 0.962], ["B", "2a", 0.4591, 0.2935, 0.4518], ["O", "2a", 0.0081, 0.5165, 0.034], ["O", "2a", 0.0356, 0.294, 0.2084], ["O", "2a", 0.0648, 0.7745, 0.0808], ["O", "2a", 0.0788, 0.8725, 0.5539], ["O", "2a", 0.1614, 0.5272, 0.3617], ["O", "2a", 0.2514, 0.2695, 0.4657], ["O", "2a", 0.2666, 0.463, 0.7915], ["O", "2a", 0.2794, 0.3351, 0.0388], ["O", "2a", 0.3353, 0.6125, 0.0419], ["O", "2a", 0.4078, 0.7248, 0.4072], ["O", "2a", 0.4179, 0.9449, 0.0167], ["O", "2a", 0.4869, 0.7213, 0.6898], ["O", "2a", 0.4963, 0.963, 0.5476]]}}, "measured": ["Measured at an unlisted temperature: a = 6.828 Å, b = 8.706 Å, c = 8.441 Å and β = 100.61° (Wang et al., Inorganic Chemistry, 2012; COD 4328246). The relaxed volume is 6.8% larger. In the measured cell, the relaxed fractional coordinates put every atom but H within 0.06 Å of its measured place, and every H within 0.31 Å. A measured place of H is often rough, above all where it was found with X-rays, which hardly see H and put it too near the atom that it is bonded to."], "notes_on_the_results": {"notes": ["Relaxed Ba₂B₆O₉(OH)₄: space group P2_1, 50 atoms in the primitive cell, 10.53 Å³ per atom, 3.48 g/cm³", "Neighbours: Ba1 has 10 O at 2.70 to 3.18 Å [1 more O at 3.81 Å]. Ba2 has 11 O at 2.83 to 3.21 Å [1 more O at 3.69 Å]. H1 has 1 O at 0.98 Å, and faces 1 O at 2.28 Å (O–H···O 154°). H2 and H3 have 1 O at 0.98 Å, and face 1 O at 2.03 to 2.07 Å (O–H···O 162 to 166°). H4 has 1 O at 0.99 Å, and faces 1 O at 1.83 Å (O–H···O 169°). B1, B2, B5 and B6 have 4 O at 1.45 to 1.54 Å. B3 and B4 have 3 O at 1.37 to 1.40 Å. O1, O6 and O10 have 2 B at 1.38 to 1.51 Å (119 to 123° apart) and 2 Ba at 2.83 to 3.14 Å. O2, O5, O8 and O9 have 2 B at 1.37 to 1.53 Å (113 to 128° apart) and 1 Ba at 2.88 to 3.14 Å. O3 and O13 have 2 B at 1.38 to 1.54 Å (120 to 122° apart) and 2 Ba (1 at 2.70 to 2.84 and 1 at 3.03 to 3.21 Å). O4, O7 and O11 have 1 H at 0.98 Å, 1 B at 1.48 to 1.51 Å and 2 Ba at 2.86 to 3.18 Å. O12 has 1 H at 0.99 Å, 1 B at 1.50 Å and 1 Ba at 2.94 Å. The shortest Ba–B distance is 3.38 Å.", "DFT ends in this structure both from the starting structure and from a learned potential's guess.", "Formation energy: −2.417 eV per atom, from bcc Ba (space group Im-3m), H₂ molecules, α-rhombohedral B (space group R-3m) and O₂ molecules.", "Magnetism: no moments survive from a start with parallel spins.", "Band gap (vdW-DF2): 5.03 eV, direct, at Γ."]}, "run_times": {"this_calculation": ["The learned potential PET-MAD, first guess at the structure, which DFT may not use (50 atoms): 26 s on 4 vCPUs (AMD EPYC).", "VASP, vdW-DF2 single point, 3 runs (50 atoms): from 2.3 min (12 k-points, spin-polarised, light settings) to 4.5 min (40 k-points) on 32 vCPUs (AMD EPYC), summing to 9.7 min.", "The learned potential PET-OMat, finite-difference Hessian to precondition DFT's relaxation, 2 runs (50 atoms): 22 to 24 s each on 4 vCPUs (Intel Xeon).", "VASP, vdW-DF2 relaxation, 2 runs (50 atoms): 15 min (12 k-points, 7 steps) and 27 min (8 k-points, 14 steps) on 32 vCPUs (AMD EPYC).", "VASP, vdW-DF2 single point with band energies (50 atoms, 24 k-points, bands at 61 k-points): 11 min on 32 vCPUs (AMD EPYC).", "Together these used 34 vCPU-hours."]}}